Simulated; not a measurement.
{"formula": "Sc2CuAl", "space_group": "Amm2", "property": "optical response and colour of a metal", "method": {"name": "r²SCAN", "program": "dft", "known_error": "In our tests on 21 metals, its reflectance near 633 nm missed the measured one by 4 percentage points in the median, but by 19 to 28 in copper, TiN and AuAl₂, and in an earlier test by 38 in VN."}, "notes": ["The spectrum is that of independent particles, without local fields or spin–orbit coupling. The free electrons' damping isn't calculated, but taken as 0.1 eV. The transitions between bands are smeared by 0.1 eV, and their lifetimes, which would smooth peaks and dips, are left out.", "A reflectance is a flat surface's at normal incidence, and the colour is that of its mirror reflection in daylight. They and ε are means over polarisations. The film is free-standing and has that mean ε, and the sunlight is AM1.5G. The sphere is far smaller than the wavelength, and a value for a range is a mean over photon energy.", "r²SCAN puts the filled d bands of Cu too high, so any transitions from them begin too low, in a true metal by some tenths of an eV. These are the figures of the magnetic order that is given, and can change much with that order. The plasma energy and colour can be far off if the moments are false.", "The lowest plasmon is taken as the first energy at which ε₁ rises through zero with an ε₂ under 2, or under 5 if that zero is sharp. The strongest peak of energy loss can lie far higher. Over 8 eV ε₁ often grazes zero, so the plasmon can be many eV wide, and another zero could have counted. Its energy hasn't been tested against measurement."], "caution": "The crystal's structure or ground state is in some doubt; see the notes after the results.", "structure": {"cell": {"a": 4.254, "b": 3.356, "c": 10.655}, "sites": [["Sc", "2a", 0, 0, 0], ["Sc", "2b", 0.5, 0, 0.3115], ["Cu", "2a", 0, 0, 0.725], ["Al", "2b", 0.5, 0, 0.5904]], "relaxed_in": "r²SCAN", "starting_structure": "a calculated one from the Alexandria database"}, "values": {"unscreened_plasma_energy_of_free_electrons_eV": 3.57, "least_unscreened_plasma_energy_over_polarisations_eV": 2.69, "polarisation_of_plasmon_and_onset": "along b", "lowest_plasmon_eV": 13.62, "interband_onset_eV": null, "reflectance_percent": {"450 nm": 39, "550 nm": 50, "633 nm": 58, "650 nm": 59}, "permittivity_at_633_nm": {"ε1": -5.6, "ε2": 13}, "interband_ε2": {"0.5 eV": 55, "0.75 eV": 48, "1 eV": 42, "1.25 eV": 30, "1.5 eV": 19, "2 eV": 12, "3 eV": 8.4, "5 eV": 5.5}, "plasmonic_quality_−ε1/ε2_at_633_nm": 0.44, "colour_CIELAB": {"L*": 76, "a*": 5, "b*": 12, "C*": 13}, "sunlight_absorbed_by_an_opaque_piece_percent": 41, "daylight_through_a_10_nm_film_percent": 40, "width_of_hyperbolic_range_eV": 0.0, "absorption_of_a_small_sphere_in_water_um2_per_um3": {"400 to 700 nm": 25, "700 to 1350 nm": 5.4}, "mean_interband_ε2_from_800_to_2500_nm": 38}, "ground_state": {"method": "r²SCAN", "program": "dft", "energy_above_hull_meV_per_atom": 74, "magnetic_order": "ferromagnetic", "kind_of_order_is_decided_in_this_method": false}, "notes_on_the_results": {"notes": ["The free electrons' plasma energy is 3.57 eV (3.0 along a, 4.7 along b and 2.7 along c). The plasmon is given for light polarised along b, where the crystal conducts best. That polarisation's ε₁ first rises through zero at 3.73 eV, but with an ε₂ of 7.0 that is too damped to count as a plasmon. The lowest zero that is sharp, or has little loss, is the plasmon at 13.62 eV.", "Up to 8 eV, the mean ε₂ of the transitions between bands has a local peak of 9.7 at 5.8 eV. For light polarised along b, the ε₂ of the transitions between bands is already over 1 at 0.3 eV, the lowest energy that is looked at, so no onset is given. A clear window, in which it stays under 1 just above the plasmon, is looked for only where the plasmon lies under 5 eV.", "At 633 nm, depending on the polarisation, it reflects 55% along a, 60% along b and 60% along c, a contrast of 6 points by the unrounded values.", "Between 0.5 and 5 eV, a small sphere of it in water absorbs with its most prominent peak at 4.84 eV, where its cross-section for each volume is 65 μm² per μm³ and ε is 0.01 + 5.5i for the polarisation that absorbs most. The sphere's plasmon needs ε₁ near −3.5 and a small ε₂.", "From 2.50 eV to 3.94 eV, ε₁ is negative for one polarisation and positive for another, and that is the widest of several such stretches. But to count as hyperbolic it has to be larger in size than ε₂ in both, and no such range is 0.05 eV wide. Within that stretch it comes nearest at 2.66 eV, where ε is 0.47 + 10i along a, −1.7 + 8.2i along b and 1.4 + 6.9i along c.", "The remaining notes are on the crystal's structure and ground state.", "Another structure of this formula, one from Alexandria in space group P4/mmm, lies 61 meV per atom below the crystal.", "The magnetic order is undecided, since the lowest states are too close to rank with confidence. DFT often gives a metal weak moments that the real one lacks, so this one's may not be real."]}, "run_times": {"this_property": ["r²SCAN single point with independent-particle optics (4 atoms, 3,000 k-points, 1,500-point k-mesh for the optics, 57 bands, k·p interpolation between the k-points, spin-polarised): 87 s on 16 vCPUs (Intel Xeon)."]}}